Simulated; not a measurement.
{"formula": "Ag3Zn8Ga2", "space_group": "R-3m", "property": "electric field gradients and quadrupole couplings", "method": {"name": "r²SCAN", "program": "dft", "known_error": "In our tests on 74 crystals, 83 quadrupole couplings of various elements lay typically 10% from the measured ones, and within 25% four times in five, though small ones can be far off."}, "notes": ["The gradients are for atoms at rest. Vzz is the tensor's principal value of largest size. A coupling is the size of eQVzz/h, for the isotope's tabulated quadrupole moment Q (Stone, IAEA, INDC(NDS)-0833, 2021). A site's number counts its element's sites in the structure's order."], "caution": "Some of these results are doubtful; see the notes after them.", "structure": {"cell": {"a": 5.049, "c": 28.525}, "sites": [["Ag", "3a", 0, 0, 0], ["Ag", "6c", 0, 0, 0.1825], ["Zn", "6c", 0, 0, 0.2732], ["Zn", "18h", 0.1658, 0.8342, 0.1015], ["Ga", "6c", 0, 0, 0.3575]], "relaxed_in": "r²SCAN", "starting_structure": "a calculated one from the Alexandria database"}, "values": {"sites": {"Ag1": {"Vzz_1e21_V_per_m2": null}, "Ag2": {"Vzz_1e21_V_per_m2": -2.61, "asymmetry": 0.0}, "Zn1": {"Vzz_1e21_V_per_m2": -4.78, "asymmetry": 0.0, "isotope": "67Zn", "quadrupole_coupling_size_MHz": 14.1, "highest_NQR_line_MHz": 4.23}, "Zn2": {"Vzz_1e21_V_per_m2": 3.82, "asymmetry": 0.94, "isotope": "67Zn", "quadrupole_coupling_size_MHz": 11.3, "highest_NQR_line_MHz": 3.01}, "Ga": {"Vzz_1e21_V_per_m2": -8.65, "asymmetry": 0.0, "Vzz_axis": "along c (towards a neighbouring Zn)", "isotope": "69Ga", "quadrupole_coupling_size_MHz": 35.8, "highest_NQR_line_MHz": 17.9}}}, "ground_state": {"method": "r²SCAN", "program": "dft", "energy_above_hull_meV_per_atom": 105, "magnetic_order": "none"}, "notes_on_the_results": {"notes": ["In 10²¹ V/m², Vzz comes out as −0.5 (asymmetry 0.00) at Ag1. That isn't given as a value, since it changes much with the k-points.", "By Löwdin's projections, Ga's p orbital along the axis of Vzz holds 1.10 electrons, and the two across it 0.86 each on average. These counts move charge from anions to cations, so they compare only between sites with like neighbours, and to about 0.03 electron. In our tests such counts followed large changes of a gradient, but not always those of about 10%.", "At Ag2, Zn1 and Zn2, a coarser mesh of k-points may change the gradient by up to a quarter, or by 0.04 × 10²¹ V/m² where it is small.", "Where the asymmetry is near 1, Vzz's sign and axis say little."]}, "run_times": {"this_property": ["r²SCAN single point with electric field gradients (13 atoms, 1,323 k-points): 21 s on 16 vCPUs (Intel Xeon).", "r²SCAN single point with electric field gradients (13 atoms, 500 k-points): 44 s on 4 vCPUs (Intel Xeon).", "r²SCAN single point (13 atoms, 400 k-points): 43 s on 4 vCPUs (Intel Xeon).", "Together these used 11 vCPU-minutes."]}}